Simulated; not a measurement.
{"formula": "TaVO5", "space_group": "Pnma", "property": "vacancy", "of": {"defect": "O vacancy", "site": ["O", "4a", 0, 0, 0], "charge": 0}, "method": {"name": "r²SCAN supercell, relaxed in a fixed cell", "program": "dft", "known_error": "In 25 pure metals the vacancy's energy was 0.3 eV from the measured one on average and up to 1.1 eV off, and O's in twelve oxides 0.8 eV and up to 1.9; no alloy or metallic compound was checked, and of magnetic compounds only two oxides, whose O vacancies were 0.3 and 0.9 eV too high."}, "notes": ["It is in a supercell of 112 atoms that repeats every 13.1 Å.", "In the compound the chemical potential of O is at most its element's, and wherever it is lower, the vacancy costs less by as much.", "This functional tends to spread electrons that may really be localised, with a distortion and a deep level, and no starting structure was made to localise one.", "Only the neutral defect was calculated, though in a crystal with a gap a charged one may cost less.", "An element's sites are numbered in the order in which the structure lists them.", "The values leave out spin–orbit coupling.", "The remaining notes are on the crystal's structure and ground state.", "In our tests on thirteen oxides of pentavalent V, the gap in r²SCAN was from 13% narrower than the measured one to 30% wider, and more often wider."], "caution": "Some of these results are doubtful; see the notes after them.", "structure": {"cell": {"a": 11.896, "b": 5.549, "c": 6.975}, "sites": [["Ta", "4c", 0.0586, 0.25, 0.1573], ["V", "4c", 0.3456, 0.25, 0.9701], ["O", "4a", 0, 0, 0], ["O", "4c", 0.2046, 0.25, 0.0276], ["O", "4c", 0.4233, 0.25, 0.1767], ["O", "8d", 0.1238, -0.0006, 0.3417]], "relaxed_in": "r²SCAN", "starting_structure": "a measured one from the Crystallography Open Database"}, "values": {"formation_energy_with_its_atom_put_in_its_element_eV": 4.53, "the_same_with_no_atom_moved_eV": 6.81, "element_as": "O₂ molecules", "change_of_net_moment_muB": 0.0}, "ground_state": {"method": "r²SCAN", "program": "dft", "energy_above_hull_meV_per_atom": 0, "magnetic_order": "none"}, "notes_on_the_results": {"notes": ["Of the sites that DFT relaxed, the cheapest is O1.", "Relaxing moves the nearest atoms: 2 Ta by 0.38 Å outwards on average. The distances that shorten by 0.4 Å or more, to under 3.6 Å, are 2 O–O from 3.94 to 3.54 Å.", "The crystal's gap in r²SCAN is 2.56 eV, and the vacancy leaves 2.0 electrons in the conduction band or near it. Electrons or holes crowd the band of so small a cell, and an estimate of that, 0.39 eV, has been taken off the energy. Even so, the vacancy's energy can lie 0.5 eV from a lone one's.", "A learned potential (PET-OMat) finds the crystal itself ready to distort, which may be its own error, so DFT started from the undistorted crystal. Other minima weren't looked for, and one may be lower. Also relaxed: O4, 0.23 eV higher (its largest move is O's 0.32 Å and its highest filled level lies about 2.7 eV above the valence band); O2, 0.52 eV higher (its largest move is Ta's 0.35 Å and its highest filled level lies about 1.1 eV above the valence band); O3, 0.81 eV higher (its largest move is O's 0.33 Å and its highest filled level lies about 2.4 eV above the valence band)."]}, "run_times": {"this_property": ["The learned potential PET-OMat, relaxations of a supercell with a vacancy (111 atoms, 4 defect positions): 4.2 min on 16 vCPUs (AMD EPYC).", "r²SCAN relaxation in a fixed cell, 9 runs (4 k-points): from 5.3 min (112 atoms, 5 steps) to 31 min (111 atoms, spin-polarised, 9 steps) on 16 vCPUs, summing to 2.4 h.", "r²SCAN relaxation in a fixed cell (111 atoms, 4 k-points, spin-polarised, 10 steps): 54 min on 32 vCPUs (Intel Xeon).", "r²SCAN single point, 11 runs (111 atoms): from 55 s (4 k-points) to 13 min (2×2×2 k-mesh, spin-polarised) on 16 vCPUs, summing to 44 min.", "r²SCAN single point, 2 runs (28 atoms): 10 s (16 k-points) and 13 s (32 k-points) on 4 vCPUs (AMD EPYC).", "r²SCAN relaxation in a fixed cell, with its SCF unconverged (111 atoms, 4 k-points, spin-polarised, 1 step): 15 min on 16 vCPUs (AMD EPYC).", "Together these used 84 vCPU-hours.", "Its runs, timed or not, include those on the perfect crystal, but not any shared ones behind its element's energy."]}}